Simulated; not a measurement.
{"material": "amorphous Al₆₄Hf₃₆ oxide", "family": "amorphous high-κ oxides", "design": {"base": "Hf", "second": "Al", "second_percent": 64, "third": null, "third_percent": 0, "fourth": null, "fourth_percent": 0, "nitrogen": 0}, "nominal_atomic_percent": {"Al": 23.88, "Hf": 13.43, "O": 62.69}, "method": "One cell of this glass, which learned potentials quenched from the melt and DFT then relaxed. One cell's values scatter about the glass's. Springs kept the hot anions from pairing. So fast a quench leaves more disorder than a real glass has, and the composition may really crystallise or unmix. VASP then calculated the cells in r²SCAN+rVV10 at one k-point, without spin. A cell counts as relaxed if no force is over 0.15 eV/Å. A learned potential proposes how the ions follow a strain or a field, and directions in which it slides are pinned. That can leave one cell's modulus a fifth too high. The moduli are Voigt's averages, an upper bound. Neighbours are counted within 1.32 times the cation's usual distance to its three nearest anions, and their means are over the cations. The mean bond length averages each kind of bond's median. The formation energy is from the elements' crystals and molecules, whose runs had their own cutoff and k-meshes, with no correction. The electrons' responses are plain r²SCAN's. The spectrum is of independent electrons on a finer mesh, with the empty bands raised by HSE06's shift. Tauc's line is fitted where α is 30,000 to 200,000 per cm, and no gap is given where it ends well below the cells' lowest transitions. The index is at 633 nm, from ε∞ in a finite field, with that spectrum's dispersion.", "check_against_measurements": {"summary": "Against measurements on dense films and bulk glasses of oxides and oxynitrides, this method's mean error, and its root-mean-square error in a change, were: density 1% low and 5% (45 cases); Young's modulus 18% low and 21% (29 cases); index 1% high and 3% (34 cases); dielectric constant κ 3% low and 37% (76 cases); Tauc gap 13% low and 23% (31 cases, and 1 with no value). Over amorphous materials of all sorts, they were 1% high and 2% for 50 bond lengths, and 1% high and 13% for 53 coordination numbers. No formation energy or thermal conductivity was compared.", "properties": {"density": {"bar": "met", "least_change_taken_as_resolved": "12%"}, "Young's modulus": {"bar": "missed, with an error in a change of 21% (23% among films), against a bar of 11% and 64% for predicting no change", "least_change_taken_as_resolved": "26%"}, "refractive index": {"bar": "missed, with an error in a change of 4.1% among films, against a bar of 3.5% and 19% for predicting no change", "least_change_taken_as_resolved": "7%"}, "dielectric constant κ": {"bar": "missed, with an error in a change of 37% (45% among films), against a bar of 15% and 90% for predicting no change", "least_change_taken_as_resolved": "57%"}, "Tauc gap": {"bar": "missed, with an error in a change of 23%, against a bar of 9% and 39% for predicting no change", "least_change_taken_as_resolved": "26%"}, "mean bond length": {"bar": "missed, with an error in a change of 2.7% among films, against a bar of 2% and 22% for predicting no change", "least_change_taken_as_resolved": "4%"}, "mean coordination number": {"bar": "missed, with an error in a change of 13% (15% among films), against a bar of 10% and 69% for predicting no change", "least_change_taken_as_resolved": "17%"}}}, "atoms_in_the_cell": {"Al": 24, "Hf": 13, "O": 62}, "density_g_per_cm3": 5.807, "youngs_modulus_gpa": 149.246, "mean_coordination": 5.135, "mean_bond_length_angstrom": 1.926, "formation_energy_ev_per_atom": -3.413, "static_dielectric_constant": 12.06, "refractive_index": 1.845, "tauc_gap_ev": 5.89, "bulk_modulus_gpa": 112.778, "shear_modulus_gpa": 58.325, "electronic_dielectric_constant": 3.334, "hse06_gap_between_levels_at_gamma_ev": 5.541, "failures": [], "structure_from_the_learned_potential": {"cubic_cell_side_angstrom": 10.448, "positions_angstrom": {"Al": [[9.567, 9.403, 0.949], [5.295, 4.232, 9.82], [9.459, 5.102, 9.724], [4.192, 6.959, 0.737], [9.628, 7.432, 6.176], [1.071, 1.396, 5.348], [8.974, 10.157, 4.19], [6.795, 10.365, 0.526], [2.033, 0.658, 8.262], [8.926, 2.919, 4.238], [8.977, 5.486, 2.227], [1.122, 9.599, 3.127], [9.484, 0.588, 7.156], [9.404, 3.728, 6.865], [4.814, 2.168, 1.778], [5.49, 10.357, 3.438], [4.962, 4.928, 2.004], [7.221, 6.089, 7.883], [10.392, 7.287, 3.684], [3.759, 7.074, 7.218], [5.115, 3.76, 7.192], [4.28, 0.897, 5.994], [7.034, 6.873, 0.114], [9.096, 8.564, 8.837]], "Hf": [[1.563, 1.633, 0.61], [7.152, 1.395, 8.56], [3.646, 9.863, 0.889], [6.944, 5.686, 4.815], [1.819, 5.252, 5.985], [6.691, 8.964, 5.759], [3.77, 7.575, 3.888], [9.059, 2.268, 1.388], [1.503, 7.603, 9.317], [4.793, 9.415, 8.41], [2.063, 4.195, 9.009], [4.005, 3.279, 4.482], [1.721, 4.426, 2.29]], "O": [[4.969, 1.669, 3.525], [7.85, 9.018, 0.713], [4.02, 5.302, 0.201], [8.761, 5.049, 8.064], [5.221, 2.386, 6.051], [1.569, 2.156, 9.032], [8.639, 1.38, 3.352], [8.474, 10.379, 5.903], [8.766, 10.245, 8.556], [9.587, 3.532, 0.006], [4.937, 8.421, 10.293], [8.27, 4.09, 5.431], [9.573, 8.477, 4.8], [8.813, 2.184, 7.587], [0.195, 6.267, 5.308], [3.989, 3.778, 8.621], [2.548, 6.003, 7.984], [0.746, 4.149, 7.309], [6.31, 5.645, 9.393], [1.73, 8.062, 3.684], [6.147, 5.188, 6.726], [3.707, 4.387, 6.155], [5.624, 0.385, 1.686], [7.689, 1.408, 0.141], [5.719, 0.271, 9.625], [2.057, 4.219, 4.278], [2.989, 8.408, 8.107], [0.679, 5.758, 9.678], [3.574, 6.17, 2.518], [2.624, 7.835, 0.518], [0.393, 0.236, 4.257], [3.631, 0.482, 7.564], [6.252, 3.111, 8.565], [0.802, 0.564, 6.965], [4.294, 9.085, 2.695], [1.975, 3.685, 0.464], [2.062, 0.015, 1.985], [0.65, 2.693, 2.24], [5.733, 3.519, 1.007], [7.855, 7.133, 6.356], [8.538, 5.971, 0.589], [8.396, 6.424, 3.565], [7.714, 7.529, 8.975], [2.805, 1.646, 5.214], [10.309, 7.928, 7.698], [4.835, 9.902, 5.117], [5.869, 6.511, 1.449], [10.291, 8.459, 10.137], [8.648, 3.836, 2.712], [3.679, 3.56, 2.44], [10.153, 0.63, 0.812], [5.584, 4.633, 3.754], [5.366, 7.837, 7.286], [5.712, 7.358, 4.664], [3.054, 6.917, 5.647], [7.115, 9.697, 3.9], [2.194, 10.204, 9.778], [10.265, 2.638, 5.38], [6.251, 10.362, 7.245], [0.271, 5.877, 2.485], [3.604, 1.476, 0.69], [10.051, 8.864, 2.506]]}}, "structure_relaxed_by_dft": {"cubic_cell_side_angstrom": 10.423, "positions_angstrom": {"Al": [[9.53, 9.374, 0.95], [5.296, 4.224, 9.801], [9.437, 5.1, 9.702], [4.188, 6.941, 0.734], [9.615, 7.407, 6.167], [1.069, 1.396, 5.323], [8.95, 10.132, 4.18], [6.76, 10.322, 0.513], [2.029, 0.655, 8.231], [8.899, 2.918, 4.23], [8.949, 5.479, 2.212], [1.116, 9.569, 3.115], [9.46, 0.605, 7.136], [9.382, 3.73, 6.856], [4.81, 2.155, 1.775], [5.476, 10.315, 3.423], [4.953, 4.914, 1.999], [7.194, 6.091, 7.868], [10.333, 7.265, 3.673], [3.765, 7.036, 7.2], [5.107, 3.747, 7.178], [4.275, 0.891, 5.96], [7.012, 6.905, 0.121], [9.088, 8.547, 8.81]], "Hf": [[1.551, 1.631, 0.619], [7.13, 1.392, 8.542], [3.641, 9.839, 0.876], [6.931, 5.678, 4.805], [1.816, 5.235, 5.976], [6.691, 8.944, 5.747], [3.761, 7.553, 3.883], [9.024, 2.265, 1.392], [1.505, 7.589, 9.285], [4.777, 9.392, 8.376], [2.059, 4.177, 9.0], [3.997, 3.276, 4.465], [1.731, 4.436, 2.283]], "O": [[4.944, 1.647, 3.527], [7.812, 8.966, 0.707], [4.013, 5.277, 0.213], [8.74, 5.054, 8.045], [5.218, 2.376, 6.037], [1.569, 2.144, 9.011], [8.604, 1.379, 3.346], [8.441, 10.368, 5.89], [8.75, 10.225, 8.533], [9.552, 3.528, 0.004], [4.95, 8.393, 10.266], [8.257, 4.096, 5.42], [9.544, 8.463, 4.805], [8.788, 2.193, 7.581], [0.195, 6.244, 5.29], [3.986, 3.764, 8.609], [2.547, 5.982, 7.971], [0.736, 4.14, 7.304], [6.289, 5.655, 9.38], [1.724, 8.038, 3.677], [6.13, 5.181, 6.706], [3.7, 4.37, 6.148], [5.61, 0.385, 1.679], [7.669, 1.38, 0.139], [5.675, 0.279, 9.605], [2.052, 4.203, 4.269], [2.993, 8.376, 8.076], [0.683, 5.744, 9.664], [3.543, 6.137, 2.525], [2.629, 7.816, 0.519], [0.385, 0.237, 4.235], [3.618, 0.479, 7.525], [6.25, 3.12, 8.55], [0.798, 0.567, 6.941], [4.285, 9.057, 2.681], [1.965, 3.672, 0.47], [2.052, 0.006, 1.97], [0.636, 2.691, 2.24], [5.738, 3.505, 1.011], [7.842, 7.115, 6.342], [8.515, 5.977, 0.58], [8.396, 6.428, 3.557], [7.698, 7.529, 8.94], [2.797, 1.637, 5.19], [10.308, 7.907, 7.682], [4.82, 9.859, 5.101], [5.853, 6.503, 1.463], [10.27, 8.442, 10.119], [8.606, 3.836, 2.708], [3.674, 3.542, 2.428], [10.121, 0.622, 0.816], [5.575, 4.618, 3.748], [5.368, 7.804, 7.263], [5.706, 7.34, 4.641], [3.047, 6.895, 5.637], [7.1, 9.664, 3.878], [2.205, 10.165, 9.736], [10.232, 2.628, 5.373], [6.23, 10.336, 7.228], [0.268, 5.865, 2.472], [3.589, 1.476, 0.693], [10.013, 8.838, 2.507]]}}, "run_times": ["melt and quench on the learned potential PET-MAD-S 1.6, 6 runs (99 to 102 atoms): 6,459 to 9,044 s each on 4 vCPUs (AMD EPYC).", "r²SCAN+rVV10 relaxation in VASP, 6 runs (99 to 102 atoms): 198 to 369 s each on 16 vCPUs (AMD EPYC, Intel Xeon).", "r²SCAN response to a field in VASP, 4 runs (99 to 102 atoms): 593 to 1,551 s each on 16 vCPUs (AMD EPYC, Intel Xeon).", "r²SCAN+rVV10 force constants in VASP, 4 runs (99 to 102 atoms): 431 to 593 s each on 16 vCPUs (AMD EPYC, Intel Xeon).", "r²SCAN+rVV10 elastic constants in VASP, 6 runs (99 to 102 atoms): 603 to 1,334 s each on 16 vCPUs (AMD EPYC, Intel Xeon).", "HSE06 levels in VASP, 4 runs (99 to 102 atoms): 114 to 205 s each on 16 vCPUs (AMD EPYC).", "r²SCAN optical spectrum in VASP, 4 runs (99 to 102 atoms): 380 to 662 s each on 16 vCPUs (AMD EPYC, Intel Xeon)."]}